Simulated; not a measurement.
{"formula": "TeSe2", "space_group": "R-3m", "property": "point defect", "of": {"defect": "Te vacancy"}, "method": {"name": "HSE06 supercell at one k-point, with the atoms held where r²SCAN+rVV10 left them after a search in PBEsol, and corrected for its size", "program": "VASP 6.6.1, with our DFT code for the band gap and the permittivities, and pydefect 0.10.1 for the correction", "known_error": "This sort of defect wasn't checked systematically, but donors' levels deeper than 0.1 eV were 0.3 eV from measured ones on average, and anion vacancies' 0.5 eV."}, "notes": ["At a charge of −2 or above, the vacancy's holes can bond the anions around it in many ways. So further starting structures brought those anions together, or moved one towards the empty site. The most promising new structures, if any, were also relaxed in r²SCAN+rVV10, and count where it finds them clearly lower. A still lower one isn't ruled out.", "Only the nearest neighbours are listed, so longer bonds may be left out.", "A shallow level's depth isn't the hybrid's own, since the model takes its mass and permittivity from the study in r²SCAN.", "The remaining notes are on the crystal's structure and ground state.", "The ground state's two gaps alone don't show whether spin–orbit coupling has inverted the bands.", "With spin–orbit coupling a gap in r²SCAN+rVV10 is usually too narrow, unless the bands are inverted, so it needn't be nearer the real one than the gap without."], "caution": "Some of these results are doubtful; see the notes after them.", "values": {"host_band_gap_eV": 0.41, "stable_charges": null, "transition_levels": [{"charges": "+4/+3", "above_valence_band_eV": 0.39, "below_conduction_band_eV": 0.02, "kind": "shallow donor"}, {"charges": "+3/+2", "above_valence_band_eV": 0.41, "below_conduction_band_eV": 0.0, "kind": "shallow donor"}, {"charges": "+2/+1", "above_valence_band_eV": null, "below_conduction_band_eV": null}, {"charges": "+1/0", "above_valence_band_eV": null, "below_conduction_band_eV": null}]}, "structure": {"cell": {"a": 3.937, "c": 18.792}, "sites": [["Te", "3a", 0, 0, 0], ["Se", "6c", 0, 0, 0.2448]], "relaxed_in": "r²SCAN+rVV10", "starting_structure": "a calculated one from the Alexandria database"}, "ground_state": {"method": "r²SCAN+rVV10", "program": "our DFT code", "energy_above_hull_meV_per_atom": 19, "magnetic_order": "none"}, "notes_on_the_results": {"notes": ["Charges from +4 to −4 were calculated, in a supercell of 48 atoms whose images lie 11.0 Å apart. There, at one mean-value k-point, away from Γ, VASP relaxed 54 defect structures with PBEsol, and then, with r²SCAN+rVV10, the best at each charge that the defect held. A relaxation stops, often at its first step in the second functional, once it is predicted to gain under 4 meV more in the first or 8 meV in the second, and that gain is counted. One that runs out of steps may have up to 50 meV left. The size correction (after Kumagai and Oba) uses a static permittivity of 10 to 165 by axis, from our DFT code's perturbation theory with r²SCAN. That functional gives this crystal a direct gap of only 0.25 eV, so the permittivity is a rough one, from a coarse k-mesh that avoids the points of high symmetry.", "VASP then ran HSE06 on eight of the defect's structures and on the perfect cell, with the atoms held. Those are the states that were stable in r²SCAN or might become so, and the hybrid hasn't tested any other charge. The valence-band top is the perfect cell's highest level, moved by r²SCAN's step from its k-point to the true top, and the gap of 0.4 eV is HSE06's by our DFT code. These values leave out spin–orbit coupling, which narrows the ground state's gap by 0.12 eV.", "As the Fermi level rises through the gap, the defect's charge seems to go from +4 to +3, then +2, then +1, then 0. (+4/+3) is shallow: no deeper state of its electron was found, and a hydrogen-like model with a calculated band mass of 0.12 free-electron masses binds it by roughly 0.016 eV. (+3/+2) is shallow: no deeper state of its electron was found, and a hydrogen-like model with a calculated band mass of 0.12 free-electron masses binds it by under 0.01 eV. (+2/+1) isn't settled: at a charge of +1, not every starting structure settled in the search for a distortion that traps its electron. (+1/0) isn't settled: at a charge of +1, not every starting structure settled in the search for a distortion that traps its electron. It isn't known whether the defect can turn negative.", "Counting from the valence-band top, the study from r²SCAN+rVV10's energies, in the same gap, has (+4/0) unsettled at 0.25 eV; (0/−4) unsettled at 0.37 eV.", "At a charge of +4, one Se atom nearby moves 2.5 Å, into the empty site, and then has 2 Se at 2.33 to 2.37 Å, while one other Se atom moves 2.4 Å towards the site, and 7 atoms have between them formed 5 Se–Se bonds of 2.33 to 2.44 Å.", "These further numbers aren't settled. By HSE06's own states, at +4, +3, +2, +1, 0, −1, −2 and −4, (+1/0) lies 0.18 eV inside the valence band, and (+2/+1) lies 0.42 eV inside the conduction band.", "The remaining notes are on the crystal's structure and ground state.", "The crystal lies 19 meV per atom above another structure of this formula, one from the Materials Project in space group C2, whose strongest bonds, judged by their lengths, form chains.", "In r²SCAN+rVV10, a gap as narrow as this crystal's is often half the real one, or less."]}, "run_times": {"this_property": ["Our DFT code, r²SCAN single point, 2 runs (3 atoms): 6 s (108 k-points) and 6 s (500 k-points) on 4 vCPUs (AMD EPYC).", "Our DFT code, r²SCAN single point with band energies, 5 runs (3 atoms, 256 k-points): from 5 s (bands at 15 k-points) to 9 s (bands at 156 k-points) on 4 vCPUs (AMD EPYC), summing to 31 s.", "Our DFT code, HSE06 single point with band energies, 2 runs (3 atoms, 196 k-points, bands at 3 k-points): 26 to 27 s each on 16 vCPUs (AMD EPYC).", "Our DFT code, r²SCAN DFPT permittivity and Born charges with their ground state (3 atoms, 108 k-points): 91 s on 4 vCPUs (AMD EPYC).", "Our DFT code, r²SCAN DFPT Γ-point phonons with their ground state (3 atoms, 108 k-points): 2.6 min on 4 vCPUs (AMD EPYC).", "pydefect, finite-size charge corrections, 64 runs: 2 to 4 s each on 4 vCPUs, summing to 3.6 min.", "Its runs, timed or not, include those on the perfect crystal, and the semilocal search for the defect's structures."]}}